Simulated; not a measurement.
{"formula": "ZnSn4Sb5", "space_group": "R3m", "property": "Bader charges", "method": {"name": "r²SCAN+rVV10, with Bader's analysis of the density", "program": "our DFT code", "known_error": "In our tests on over 100 crystals, our DFT code's and VASP's mean charges of an element differed by 0.01 e in the median, and by about 0.3 e at most, in perchlorates, where our DFT code's match a calculation with all the electrons."}, "notes": ["Sites are numbered by element in the order of the structure's list, and are given only where an element's atoms differ by 0.05 e or more.", "A Bader charge is not an oxidation state: in a salt it's usually smaller, and in an alloy it also counts how the atoms share the space.", "Our own script averages the atoms' charges, and gives any maximum of the density on a bond between two like atoms of a non-metal or metalloid to those atoms.", "Electrons between the atoms, as in an electride, count as an atom's unless the density has a maximum there.", "The values leave out spin–orbit coupling."], "values": {"mean_charges_e": {"Zn": 0.3, "Sn": 0.33, "Sb": -0.32}, "charges_of_unlike_sites_e": {"Sn1": 0.36, "Sn2": 0.32, "Sn3": 0.34, "Sn4": 0.29, "Sb1": -0.3, "Sb2": -0.33, "Sb3": -0.4, "Sb4": -0.28, "Sb5": -0.29}, "mean_basin_volumes_Å3": {"Zn": 18.8, "Sn": 33.3, "Sb": 39.4}}, "structure": {"cell": {"a": 4.397, "c": 62.54}, "sites": [["Zn", "3a", 0, 0, 0], ["Sn", "3a", 0, 0, 0.2004], ["Sn", "3a", 0, 0, 0.3853], ["Sn", "3a", 0, 0, 0.6019], ["Sn", "3a", 0, 0, 0.7919], ["Sb", "3a", 0, 0, 0.1467], ["Sb", "3a", 0, 0, 0.3406], ["Sb", "3a", 0, 0, 0.5562], ["Sb", "3a", 0, 0, 0.7397], ["Sb", "3a", 0, 0, 0.9561]], "relaxed_in": "r²SCAN+rVV10", "starting_structure": "a calculated one from the Alexandria database"}, "ground_state": {"method": "r²SCAN+rVV10", "program": "our DFT code", "energy_above_hull_meV_per_atom": 129, "magnetic_order": "none"}, "run_times": {"this_property": ["Our DFT code, r²SCAN+rVV10 single point with Bader charges (10 atoms, 242 k-points): 97 s on 4 vCPUs (Intel Xeon)."]}}